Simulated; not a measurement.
{"formula": "CeFe4P12", "space_group": "Im-3", "property": "the gap and the moments in a hybrid functional", "method": {"name": "a hybrid functional, starting from the crystal as relaxed in r²SCAN", "program": "dft", "settings": {"hybrid": "B3LYP"}, "run_in": "B3LYP", "as_run": ["The DFT code calculated the crystal as relaxed in r²SCAN, with no atom moved, in B3LYP, which has 20% exact exchange at every range, with parameters fitted to molecules."], "in_general": "Bands and any moments are made self-consistent in the hybrid from the ground state's magnetic order, with atoms held and without spin–orbit coupling. The less a crystal screens, the more exact exchange it needs. In our tests against 125 nonmagnetic solids' measured gaps, HSE06 was mostly nearer where PBE0 gave under 5 eV, which averaged 0.5 too wide. PBE0 was nearer above. Beyond 6.5 eV both fell short. The DFT code gives the levels and the moments, and our own scripts find the band edges among them.", "caveats": ["If this gap lies between the filled and the empty d levels of Fe, a hybrid may overstate it, since in pyrite HSE06 sets such levels over 1 eV farther apart than GW does (Zhang and Jiang, 2021, Front. Chem. 9, 747972)."]}, "notes": ["The DFT code calculated the crystal as relaxed in r²SCAN, with no atom moved, in B3LYP, which has 20% exact exchange at every range, with parameters fitted to molecules."], "structure": {"cell": {"a": 7.761}, "sites": [["Ce", "2a", 0, 0, 0], ["Fe", "8c", 0.25, 0.25, 0.25], ["P", "24g", 0, 0.151, 0.3513]], "relaxed_in": "r²SCAN", "starting_structure": "a calculated one from the Materials Project"}, "values": {"band_gap_by_B3LYP_in_eV": 1.53}, "notes_on_the_results": {"notes": ["Band gap (B3LYP): 1.53 eV, indirect, from Γ to H. The least direct gap is 1.84 eV, at Γ. If this gap lies between the filled and the empty d levels of Fe, a hybrid may overstate it, since in pyrite HSE06 sets such levels over 1 eV farther apart than GW does (Zhang and Jiang, 2021, Front. Chem. 9, 747972). r²SCAN's own gap is 0.55 eV, from Γ to a point near k = (0.46, 0, 0.32), and its least direct gap is 0.60 eV. Here k is in the reciprocal axes of the conventional cell."]}, "run_times": {"this_calculation": ["B3LYP single point (17 atoms, 4×4×4 k-mesh): 19 s on 16 vCPUs (AMD EPYC).", "B3LYP single point with band energies (17 atoms, 4×4×4 k-mesh, bands at 1 k-point): 26 s on 16 vCPUs (AMD EPYC).", "Together these used 12 vCPU-minutes."]}}